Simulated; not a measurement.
{"formula": "Sc4O4S3", "space_group": "Amm2", "property": "orbital make-up of the electronic states", "method": {"name": "r²SCAN, with Löwdin's projections of the states", "program": "our DFT code", "known_error": "In our tests on 61 crystals, our DFT code and VASP agreed within 0.05 eV on a centre and 1 point on a share nine times in ten, but another choice of orbitals often changes a share by 10 to 60% of itself, and typically moves a centre by 0.1 eV, or by 0.3 for an early metal's d and 0.7 for a metal's p."}, "notes": ["Our DFT code projects the states on free atoms' orbitals, made orthogonal by Löwdin's method, and our own script averages over energy, so counts and shares are approximate.", "A shell's centre is the mean energy of the middle 80% of its filled states, over all its element's atoms, and its marks are the means around their 10% and 90% points. Its count includes its share of the bonds, so a formally empty shell has one too.", "What a shell has below the lowest energy that is counted, as in the 2s bands of N, O and F, is left out, so its count can be short.", "Energies are from the valence-band top, and states are counted down to −12 eV. A shell may have gaps between its marks, so its centre is a mean and needn't be a level. Weight in a distant band can pull a mark far out, and the centre too.", "The shares of the highest filled and the lowest empty state are means over any states that are degenerate with them. Those within 0.3 eV can differ, since a flatter band nearby can outweigh that state.", "The rest of the states lies in shells that aren't named, such as most elements' outer s, or in no orbital, as between the atoms. Most metals' empty p shells aren't projected on, so their neighbours' counts and shares take in part of that weight.", "The d shell of Sc is wide enough to take in part of the neighbours' states, so its weight in the filled states can be too high.", "The remaining notes are on the crystal's structure and ground state.", "The gap in r²SCAN is typically 20 to 30% too narrow, by our tests."], "values": {"filled_shells": {"Sc 3d": {"electrons_per_atom": 1.3, "centre_eV": -4.1, "lower_mark_eV": -5.7, "upper_mark_eV": -1.8}, "O 2p": {"electrons_per_atom": 4.9, "centre_eV": -4.1, "lower_mark_eV": -5.5, "upper_mark_eV": -2.5}, "S 3p": {"electrons_per_atom": 4.5, "centre_eV": -3.02, "lower_mark_eV": -5.7, "upper_mark_eV": -1.1}}, "shares_within_0.3_eV_of_the_valence_band_top_percent": {"S 3p": 85, "Sc 3d": 11, "O 2p": 3, "the rest": 1}, "shares_within_0.3_eV_of_the_conduction_band_bottom_percent": {"S 3p": 52, "Sc 3d": 32, "O 2p": 1, "the rest": 14}, "shares_of_the_highest_filled_state_percent": {"S 3p": 88, "Sc 3d": 8, "O 2p": 3, "the rest": 1}, "shares_of_the_lowest_empty_state_percent": {"S 3p": 52, "Sc 3d": 32, "O 2p": 1, "the rest": 14}}, "structure": {"cell": {"a": 7.825, "b": 3.513, "c": 11.323}, "sites": [["Sc", "2a", 0, 0, 0], ["Sc", "2b", 0.5, 0, 0.0134], ["Sc", "4c", 0.2381, 0, 0.677], ["O", "2a", 0, 0, 0.5928], ["O", "2b", 0.5, 0, 0.6139], ["O", "4c", 0.2459, 0, 0.0767], ["S", "2a", 0, 0, 0.3191], ["S", "4c", 0.3642, 0, 0.3436]], "relaxed_in": "r²SCAN", "starting_structure": "a calculated one from the Alexandria database"}, "ground_state": {"method": "r²SCAN", "program": "our DFT code", "energy_above_hull_meV_per_atom": 52, "magnetic_order": "none"}, "run_times": {"this_property": ["Our DFT code, r²SCAN single point with density of states (11 atoms, 256 k-points, 2,023-point k-mesh for the density of states): 33 s on 16 vCPUs (AMD EPYC)."]}}